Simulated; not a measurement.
{"formula": "Sr3SiO5", "space_group": "P4/ncc", "property": "thermal expansion", "method": {"name": "the quasi-harmonic approximation to first order (Grüneisen's relation), by finite displacements in r²SCAN", "program": "The DFT code for the forces and stresses, with our own scripts for the phonons and their sums", "known_error": "In our test of r²SCAN on 31 insulators without moments, mostly simple and all bonded in three dimensions, the mean coefficient near 300 K was typically 9% from the measured one, and nine in ten were within 20%, while the seven whose axes were compared, all uniaxial, were typically 1 × 10⁻⁶/K off along an axis and 4 at worst, which a crystal that expands more may exceed."}, "notes": ["The phonons are frozen waves at one special wavevector, in a supercell of 72 atoms, with the crystal pulled and pushed by up to 0.8%.", "The modes and the stiffness are kept as at 0 K, so above 300 K a real crystal's coefficient usually rises further than these do.", "The full quasi-harmonic approximation, which lets the crystal soften as it swells and here, as a simplification, takes each frequency as a straight line in the strain, tends to overshoot in insulators.", "In our test, a finer set of wavevectors typically moved the Grüneisen parameter of a group of modes by under 0.1, but by up to 0.4, and its mean frequency by up to 6%.", "The listed modes are at the volume of 0 K, and their Grüneisen parameters are for pressure from all sides. A single mode's is less sure than a group's, above all at a low frequency.", "Left out are defects, melting and other changes of phase, and any anharmonicity beyond the modes' shift with strain.", "A mean coefficient is over the directions, and at one temperature unless a range is named. The bulk moduli are Reuss's bound. Those at 0 and 300 K are the static lattice's at those temperatures' volumes, so they have only the softening that comes from swelling. The modes are grouped by frequency, and their Grüneisen parameters are weighted by heat capacity. Those, the thermal pressures and any compliances are at the volume of 0 K with zero-point motion, and the mean coefficient is the thermal pressure over three times the modulus there.", "The remaining notes are on the crystal's structure and ground state.", "The gap in r²SCAN is typically 20 to 30% too narrow, by our tests."], "caution": "Some of these results are doubtful; see the notes after them.", "structure": {"origin_choice": 2, "cell": {"a": 6.954, "c": 10.789}, "sites": [["Sr", "4c", 0.25, 0.25, 0.0088], ["Sr", "8f", 0.0615, 0.9385, 0.25], ["Si", "4b", 0.75, 0.25, 0], ["O", "4c", 0.25, 0.25, 0.2797], ["O", "16g", 0.0911, 0.6519, 0.4079]], "relaxed_in": "r²SCAN", "starting_structure": "a measured one from the Crystallography Open Database"}, "values": {"mean_linear_expansion_at_300_K_1e-6_per_K": 9.8, "expansion_by_axis_at_300_K_1e-6_per_K": {"a": 13.1, "b": 13.1, "c": 3.2}, "thermal_pressure_by_axis_at_300_K_MPa_per_K": {"a": 1.7, "b": 1.7, "c": 1.9}, "compliances_at_0_K_per_TPa": {"S11 + S12": 12.7, "S13": -4.41, "S33": 9.6}, "mean_linear_expansion_by_temperature_1e-6_per_K": {"100 K": 6.2, "200 K": 8.7, "300 K": 9.8, "400 K": 10.4, "500 K": 10.7, "700 K": 11.1, "1000 K": 11.3, "1300 K": null}, "mean_linear_expansion_from_300_to_1000_K_1e-6_per_K": 10.9, "fully_quasi_harmonic_expansion_at_300_K_1e-6_per_K": 10.2, "mean_gruneisen_parameter_at_300_K": 0.76, "mean_frequency_by_third_of_the_modes_cm-1": {"lowest": 116, "middle": 245, "highest": 654}, "gruneisen_parameter_by_third_of_the_modes": {"lowest": 1.1, "middle": 0.7, "highest": 0.3}, "part_of_mean_expansion_by_third_of_the_modes_1e-6_per_K": {"lowest": 5.8, "middle": 3.2, "highest": 0.8}, "thermal_pressure_at_300_K_MPa_per_K": 1.7, "zero_point_swelling_percent_of_volume": 0.67, "volume_at_300_K_Å3_per_atom": 14.68, "density_at_300_K_g_per_cm3": 4.66, "static_bulk_modulus_GPa": 59, "bulk_modulus_at_0_K_GPa": 58, "bulk_modulus_at_300_K_GPa": 56, "heat_capacity_at_constant_pressure_at_300_K_J_per_K_mol_atoms": 19.7, "specific_heat_at_300_K_J_per_g_K": 0.477, "calculated_wavevectors": [{"at": "R", "modes_as_cm-1_and_gruneisen_parameter": [[62, 1.4], [62, 1.4], [62, 1.4], [62, 1.4], [76, 2.1], [76, 2.1], [76, 2.1], [76, 2.1], [87, 2.1], [87, 2.1], [87, 2.1], [87, 2.1], [105, 1.2], [105, 1.2], [105, 1.2], [105, 1.2], [126, 1.1], [126, 1.1], [126, 1.1], [126, 1.1], [131, 0.2], [131, 0.2], [131, 0.2], [131, 0.2], [145, 1.1], [145, 1.1], [145, 1.1], [145, 1.1], [149, 0.7], [149, 0.7], [149, 0.7], [149, 0.7], [166, -0.2], [166, -0.2], [166, -0.2], [166, -0.2], [179, -0.09], [179, -0.09], [179, -0.09], [179, -0.09], [185, -0.33], [185, -0.33], [185, -0.33], [185, -0.33], [197, 0.84], [197, 0.84], [197, 0.84], [197, 0.84], [204, 0.56], [204, 0.56], [204, 0.56], [204, 0.56], [221, 0.98], [221, 0.98], [221, 0.98], [221, 0.98], [236, 1.24], [236, 1.24], [236, 1.24], [236, 1.24], [299, -0.18], [299, -0.18], [299, -0.18], [299, -0.18], [328, 1.93], [328, 1.93], [328, 1.93], [328, 1.93], [357, 1.25], [357, 1.25], [357, 1.25], [357, 1.25], [367, 0.03], [367, 0.03], [367, 0.03], [367, 0.03], [395, 0.38], [395, 0.38], [395, 0.38], [395, 0.38], [498, 0.16], [498, 0.16], [498, 0.16], [498, 0.16], [510, 0.27], [510, 0.27], [510, 0.27], [510, 0.27], [527, 0.2], [527, 0.2], [527, 0.2], [527, 0.2], [844, 0.5], [844, 0.5], [844, 0.5], [844, 0.5], [891, 0.53], [891, 0.53], [891, 0.53], [891, 0.53], [912, 0.58], [912, 0.58], [912, 0.58], [912, 0.58], [944, 0.55], [944, 0.55], [944, 0.55], [944, 0.55]]}]}, "measured": ["Measured: volume 14.32 Å³/atom (diffraction).", "Measured: volume 14.44 Å³/atom (diffraction).", "Measured: volume 14.45 Å³/atom (diffraction)."], "ground_state": {"method": "r²SCAN", "program": "dft", "energy_above_hull_meV_per_atom": 6, "magnetic_order": "none"}, "notes_on_the_results": {"notes": ["The wavevectors were chosen by the learned potentials PET-OMAD and PET-MAD, which give 10.3 and 10.7 × 10⁻⁶/K for the mean coefficient at 300 K, on structures that the potentials relaxed and DFT didn't. To judge by them, this set may miss the mean coefficient by 0.6 × 10⁻⁶/K, and an axis by 1.1.", "By 1300 K its length along an axis has changed by over 1.7%, beyond which this first-order theory isn't trusted. At face value, and if the crystal stays solid, its mean coefficient is 11.5 × 10⁻⁶/K at 1300 K, which isn't counted as a result.", "Modes with a negative Grüneisen parameter cancel 4% of what the rest adds to the mean coefficient.", "In DFT the crystal has no imaginary mode at the wavevectors that were calculated for these numbers, near the volume that zero-point motion gives it. It is stable throughout the zone in the learned potentials PET-OMAD, PET-MAD and PET-OMat, on structures that the potentials relaxed and DFT didn't.", "A separate calculation of its harmonic spectrum, by frozen waves, found no imaginary mode at its own wavevectors.", "The remaining notes are on the crystal's structure and ground state.", "Only estimates put some other structures of this formula higher, so one may still be lower. They rest partly on a stored DFT result in the DFT code's r²SCAN+rVV10, shifted by a fit to the scale of the DFT code's r²SCAN, and partly on a structure that a learned potential relaxed, and DFT didn't."]}, "run_times": {"this_property": ["The learned potential PET-OMAD, relaxation, and quasi-harmonic phonons in supercells (36-atom unit cell): 3.0 min on 16 vCPUs (AMD EPYC).", "The learned potential PET-MAD, relaxation, and quasi-harmonic phonons in supercells (36-atom unit cell): 3.2 min on 16 vCPUs (Intel Xeon).", "The learned potential PET-OMat, relaxation, and quasi-harmonic phonons in supercells (36-atom unit cell): 2.5 min on 16 vCPUs (Intel Xeon).", "r²SCAN single point, 78 runs: from 7 s (36 atoms, 75 k-points) to 42 s (72 atoms, 12 k-points) on 16 vCPUs, summing to 33 min.", "Together these used 11 vCPU-hours."]}}